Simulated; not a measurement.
{"formula": "Sc2Mg5In", "space_group": "Amm2", "property": "electric field gradients and quadrupole couplings", "method": {"name": "r²SCAN", "program": "dft", "known_error": "In our tests on 74 crystals, 83 quadrupole couplings of various elements lay typically 10% from the measured ones, and within 25% four times in five, though small ones can be far off."}, "notes": ["The gradients are for atoms at rest. Vzz is the tensor's principal value of largest size. A coupling is the size of eQVzz/h, for the isotope's tabulated quadrupole moment Q (Stone, IAEA, INDC(NDS)-0833, 2021). A site's number counts its element's sites in the structure's order.", "Spin–orbit coupling is left out, which can move the gradients at and beside In. In our tests it moved some heavy elements' by next to nothing, and Bi's in Bi₂Se₃ by over half."], "caution": "Some of these results are doubtful; see the notes after them.", "structure": {"cell": {"a": 5.04, "b": 6.276, "c": 11.298}, "sites": [["Sc", "2a", 0, 0, 0], ["Sc", "2b", 0.5, 0, 0.3488], ["Mg", "2a", 0, 0, 0.5087], ["Mg", "4d", 0, 0.2455, 0.253], ["Mg", "4e", 0.5, 0.2497, 0.5967], ["In", "2b", 0.5, 0, 0.847]], "relaxed_in": "r²SCAN", "starting_structure": "a calculated one from the Open Quantum Materials Database"}, "values": {"sites": {"Sc1": {"Vzz_1e21_V_per_m2": -0.61, "asymmetry": 0.87, "isotope": "45Sc", "quadrupole_coupling_size_MHz": 3.22, "highest_NQR_line_MHz": 0.635}, "Sc2": {"Vzz_1e21_V_per_m2": 1.14, "asymmetry": 0.49, "isotope": "45Sc", "quadrupole_coupling_size_MHz": 6.07, "highest_NQR_line_MHz": 1.27}, "Mg1": {"Vzz_1e21_V_per_m2": 0.78, "asymmetry": 0.14, "isotope": "25Mg", "quadrupole_coupling_size_MHz": 3.74, "highest_NQR_line_MHz": 1.12}, "Mg2": {"Vzz_1e21_V_per_m2": -0.7, "asymmetry": 0.67, "isotope": "25Mg", "quadrupole_coupling_size_MHz": 3.38, "highest_NQR_line_MHz": 0.945}, "Mg3": {"Vzz_1e21_V_per_m2": 1.04, "asymmetry": 0.1, "isotope": "25Mg", "quadrupole_coupling_size_MHz": 4.99, "highest_NQR_line_MHz": 1.49}, "In": {"Vzz_1e21_V_per_m2": 6.51, "asymmetry": 0.45, "Vzz_axis": "along c", "isotope": "115In", "quadrupole_coupling_size_MHz": 122, "highest_NQR_line_MHz": 19.9}}}, "ground_state": {"method": "r²SCAN", "program": "dft", "energy_above_hull_meV_per_atom": 24, "magnetic_order": "none"}, "notes_on_the_results": {"notes": ["By Löwdin's projections, In's p orbital along the axis of Vzz holds 1.13 electrons, and the two across it 1.19 each on average. These counts move charge from anions to cations, so they compare only between sites with like neighbours, and to about 0.03 electron. In our tests an imbalance of under 0.2 electron followed the gradient poorly.", "At Sc1, Sc2, Mg1, Mg2 and Mg3, a coarser mesh of k-points may change the gradient by up to a quarter, or by 0.04 × 10²¹ V/m² where it is small.", "Where the asymmetry is near 1, Vzz's sign and axis say little."]}, "run_times": {"this_property": ["r²SCAN single point with electric field gradients, 2 runs (8 atoms): 11 s (1,100 k-points) and 25 s (2,160 k-points) on 16 vCPUs (AMD EPYC).", "r²SCAN single point (8 atoms, 504 k-points): 35 s on 4 vCPUs (AMD EPYC).", "Together these used 12 vCPU-minutes."]}}